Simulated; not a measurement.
{"formula": "AgZr4S8", "space_group": "F-43m", "property": "electric field gradients and quadrupole couplings", "method": {"name": "r²SCAN", "program": "dft", "known_error": "In our tests on 74 crystals, 83 quadrupole couplings of various elements lay typically 10% from the measured ones, and within 25% four times in five, though small ones can be far off."}, "notes": ["The gradients are for atoms at rest. Vzz is the tensor's principal value of largest size. A coupling is the size of eQVzz/h, for the isotope's tabulated quadrupole moment Q (Stone, IAEA, INDC(NDS)-0833, 2021). A site's number counts its element's sites in the structure's order."], "caution": "Some of these results are doubtful; see the notes after them.", "structure": {"cell": {"a": 10.634}, "sites": [["Ag", "4a", 0, 0, 0], ["Zr", "16e", 0.3779, 0.3779, 0.3779], ["S", "16e", 0.1341, 0.1341, 0.1341], ["S", "16e", 0.619, 0.619, 0.619]], "relaxed_in": "r²SCAN", "starting_structure": "a calculated one from the Alexandria database"}, "values": {"sites": {"Ag": {"Vzz_1e21_V_per_m2": 0.0}, "Zr": {"Vzz_1e21_V_per_m2": 0.57, "asymmetry": 0.0, "isotope": "91Zr", "quadrupole_coupling_size_MHz": 2.41, "highest_NQR_line_MHz": 0.722}, "S1": {"Vzz_1e21_V_per_m2": 2.05, "asymmetry": 0.0, "Vzz_axis": "along ⟨111⟩ (towards a neighbouring Ag)", "isotope": "33S", "quadrupole_coupling_size_MHz": 3.44, "highest_NQR_line_MHz": 1.72}, "S2": {"Vzz_1e21_V_per_m2": -0.55, "asymmetry": 0.0, "Vzz_axis": "along ⟨111⟩", "isotope": "33S", "quadrupole_coupling_size_MHz": 0.927, "highest_NQR_line_MHz": 0.463}}}, "ground_state": {"method": "r²SCAN", "program": "dft", "energy_above_hull_meV_per_atom": 19, "magnetic_order": "none"}, "notes_on_the_results": {"notes": ["By Löwdin's projections, S1's p orbital along the axis of Vzz holds 1.59 electrons, and the two across it 1.59 each on average; S2's p orbital along the axis of Vzz holds 1.56 electrons, and the two across it 1.54 each on average. These counts move charge from anions to cations, so they compare only between sites with like neighbours, and to about 0.03 electron. In our tests an imbalance of under 0.2 electron followed the gradient poorly.", "At Zr, a coarser mesh of k-points may change the gradient by up to a quarter, or by 0.04 × 10²¹ V/m² where it is small.", "The remaining notes are on the crystal's structure and ground state.", "The ground state's Fermi level lies about 0.7 eV above a gap of about 0.8 eV, with 1 electron between them for every 13 atoms."]}, "run_times": {"this_property": ["r²SCAN single point with electric field gradients, 2 runs (13 atoms): 7 s (7×7×7 k-mesh) and 12 s (9×9×9 k-mesh) on 4 vCPUs (AMD EPYC).", "r²SCAN single point (13 atoms, 7×7×7 k-mesh): 10 s on 4 vCPUs (AMD EPYC).", "Together these used 1.9 vCPU-minutes."]}}